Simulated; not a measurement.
{"formula": "ScCu2Ga3", "space_group": "Immm", "property": "plasma frequency and Fermi velocity", "method": {"name": "r²SCAN", "program": "The DFT code and BoltzTraP2 26.3.1", "known_error": "In our tests on 28 metals, its plasma frequencies missed the measured ones by 13% in the median and were mostly too high, most of all in the magnets Fe and FeSn, at 1.7 and 2.6 times the measured."}, "notes": ["BoltzTraP2 interpolated the bands from 485 irreducible k-points. The sums over the Fermi surface are at 300 K, without spin–orbit coupling. The plasma frequency is Drude's, unscreened. All electrons are taken to have one mean free path λ, which isn't calculated. Correlations that make electrons heavier are left out."], "structure": {"cell": {"a": 4.045, "b": 7.377, "c": 12.544}, "sites": [["Sc", "4i", 0, 0, 0.3732], ["Cu", "4g", 0, 0.3406, 0], ["Cu", "4j", 0.5, 0, 0.1964], ["Ga", "4h", 0, 0.3356, 0.5], ["Ga", "8l", 0, 0.2047, 0.1736]], "relaxed_in": "r²SCAN", "starting_structure": "a calculated one from the Alexandria database"}, "values": {"plasma_frequency_eV": 3.98, "rms_fermi_velocity_1e5_m_per_s": 5.33, "resistivity_times_mean_free_path_1e-16_ohm_m2": 18.7, "lowest_plasma_frequency_eV": 3.12, "highest_plasma_frequency_eV": 4.7, "resistivity_times_mean_free_path_along_best_axis_1e-16_ohm_m2": 14.3, "resistivity_times_mean_free_path_along_worst_axis_1e-16_ohm_m2": 23.6}, "ground_state": {"method": "r²SCAN", "program": "dft", "energy_above_hull_meV_per_atom": 62, "magnetic_order": "none"}, "notes_on_the_results": {"notes": ["The plasma frequency is 4.70 eV along a, 3.96 along c and 3.12 along b, with a root mean square of 3.98. On their own k-mesh, these sums have 0.33 states per eV and atom at the Fermi level.", "The resistivity times λ is 14.3 × 10⁻¹⁶ Ω m² along a, 20.9 along c and 23.6 along b, with a harmonic mean of 18.7."]}, "run_times": {"this_property": ["r²SCAN single point with band energies, 5 runs (12 atoms, 240 k-points): from 9 s (bands at 77 k-points) to 19 s (bands at 320 k-points) on 16 vCPUs, summing to 79 s.", "BoltzTraP2, band interpolation and Boltzmann transport, 3 runs (12 atoms, 8 bands): from 5 s (77 irreducible k-points) to 8 s (485 irreducible k-points) on 4 vCPUs (AMD EPYC), summing to 19 s.", "Together these used 22 vCPU-minutes."]}}